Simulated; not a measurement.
{"formula": "UCo2Si2", "space_group": "I4/mmm", "property": "magnetic ground state among collinear orders", "method": {"name": "r²SCAN", "program": "dft", "known_error": "On compounds of Ce, Yb and the actinides in our tests, it told rightly whether a magnet has a net moment or is an antiferromagnet in 29 of 41, and gave moments to 30 of 43 that have no magnetic order."}, "notes": ["The moments are spins alone, and a site's is that within a sphere whose radius is about 0.4 of its atom's shortest bond.", "The values with spin–orbit coupling rest on a further run, with no atom moved and the spins started along c. All the others leave it out.", "The polarisation is averaged over about 0.1 eV.", "Moments that are too large can reverse the polarisation's sign, as they do in iron.", "A partly filled 5f shell has several states in r²SCAN, and a calculation can end in one that is up to 0.1 eV per atom above the lowest, with another gap and another ranking of the magnetic orders. In our tests, r²SCAN's volumes for metals with moments on uranium ran from 4% too small to 7% too large.", "The moments on uranium are the spins alone, without the orbital moment, which opposes the spin and is usually as large or larger. The real moments on uranium, and their order, may be quite different, and in many such metals they vanish.", "In our tests r²SCAN made most magnetic metals' net moments too large, a few by over half. A weak moment can be several times too large, and even a large one may not be real.", "DFT can miss strong correlation in the 5f bands of uranium, so the real states at the Fermi level may be quite different."], "caution": "Some of these results are doubtful; see the notes after them.", "structure": {"cell": {"a": 4.002, "c": 9.23}, "sites": [["U", "2a", 0, 0, 0], ["Co", "4d", 0, 0.5, 0.25], ["Si", "4e", 0, 0, 0.3697]], "relaxed_in": "r²SCAN", "starting_structure": "a calculated one from the Materials Project"}, "values": {"magnetic_order": "ferrimagnetic", "kind_of_order_is_decided_in_this_method": true, "net_moment_μB_per_formula_unit": 0.35, "magnetisation_T": 0.055, "site_moments_μB": {"U": 2.07, "Co": -1.06}, "spin_polarisation_at_fermi_level_percent": 14, "with_spin_orbit": {"sizes_of_spin_moments_μB": {"U": 1.9, "Co": 1.03}, "net_spin_moment_μB_per_formula_unit": 0.24}, "without_it_on_the_same_k_points": {"sizes_of_spin_moments_μB": {"U": 2.09, "Co": 1.04}, "net_spin_moment_μB_per_formula_unit": 0.45}, "list_of_orders": [{"order": "the ground state's order (spins opposed in none of the Co–Co pairs at 2.83 Å, all of the Co–U pairs at 3.05 Å and none of the Co–Co pairs at 4.61 Å)", "energy_meV_per_magnetic_atom": 0}, {"order": "spins opposed in none of the Co–Co pairs at 2.83 Å, half of the Co–U pairs at 3.05 Å and none of the Co–Co pairs at 4.61 Å (0.8 μB on Co)", "energy_meV_per_magnetic_atom": 22}, {"order": "spins opposed in half of the Co–Co pairs at 2.83 Å, half of the Co–U pairs at 3.05 Å and all of the Co–Co pairs at 4.61 Å (0.8 μB on Co)", "energy_meV_per_magnetic_atom": 26}]}, "measured": ["The measured magnetic order of its U atoms is antiferromagnetic, at low temperature (quoted by Mihalik et al., 2007).", "A real order can be non-collinear, or repeat over a longer distance than any of the few arrangements that are calculated."], "ground_state": {"method": "r²SCAN", "program": "dft", "energy_above_hull_meV_per_atom": 0}, "notes_on_the_results": {"notes": ["By their coarse meshes of k-points, the list's energies can be several meV off.", "One compound that might be among its lowest competing phases, U₆Co₃₀Si₁₉ (from the Materials Project, space group P6_3/m, with 110 atoms in its primitive cell), went uncalculated, so the energy above the hull may be too low.", "Learned potentials relaxed some other structures of this formula and put them higher, and DFT didn't calculate them, so one may still be lower.", "Spins are parallel out to 2.83 Å, and opposed in all of the Co–U pairs at 3.05 Å and in none of the Co–Co pairs at 4.00 Å.", "This is the lowest state found from ten collinear starts. The list's distances and energies, per U or Co atom, are from rougher runs with fewer k-points, on the structure relaxed from parallel spins. Some spins of a parallel start turned over by themselves, so there is no relaxed parallel state to compare with. One of the rougher runs did end with its spins parallel (0.6 μB on Co), at +45 on the list's scale. The list leaves out further states, from +27 up."]}}